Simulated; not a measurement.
{"formula": "TbHg", "space_group": "Pm-3m", "property": "orbital make-up of the electronic states", "method": {"name": "r²SCAN, with Löwdin's projections of the states", "program": "our DFT code", "known_error": "In our tests on 61 crystals, our DFT code and VASP agreed within 0.05 eV on a centre and 1 point on a share nine times in ten, but another choice of orbitals often changes a share by 10 to 60% of itself, and typically moves a centre by 0.1 eV, or by 0.3 for an early metal's d and 0.7 for a metal's p."}, "notes": ["Our DFT code projects the states on free atoms' orbitals, made orthogonal by Löwdin's method, and our own script averages over energy, so counts and shares are approximate.", "A shell's centre is the mean energy of the middle 80% of its filled states, over all its element's atoms, and its marks are the means around their 10% and 90% points. Its count includes its share of the bonds, so a formally empty shell has one too.", "Energies are from the Fermi level, and states are counted down to −17 eV. A shell may have gaps between its marks, so its centre is a mean and needn't be a level. Weight in a distant band can pull a mark far out, and the centre too.", "Densities of states are of both spins, and are converged to about 5%, except beside narrow peaks and in dips. Those at the Fermi level are averaged over about 0.1 eV, so beside a steep edge they take in its tail.", "The rest of the states lies in shells that aren't named, such as most elements' outer s, or in no orbital, as between the atoms. Most metals' empty p shells aren't projected on, so their neighbours' counts and shares take in part of that weight.", "The d shell of Tb is wide enough to take in part of the neighbours' states, so its weight in the filled states and at the Fermi level can be too high.", "These states are calculated without spin–orbit coupling, which would split Hg 5d.", "The remaining notes are on the crystal's structure and ground state.", "Tb is calculated as trivalent, with its 4f electrons held in the core, so their moment and levels are left out. Its PAW file is pslibrary's, regenerated with an added f projector that was set by agreement with VASP.", "The ground state's values with spin–orbit coupling are our DFT code's without it, plus the changes that VASP finds in r²SCAN, since our DFT code can't add it with our PAW files that hold 4f electrons in the core."], "values": {"filled_shells": {"Tb 5d": {"electrons_per_atom": 2.4, "centre_eV": -2.14, "lower_mark_eV": -6.6, "upper_mark_eV": -0.3}, "Hg 5d": {"electrons_per_atom": 9.8, "centre_eV": -7.8, "lower_mark_eV": -8.1, "upper_mark_eV": -7.4}}, "states_at_the_fermi_level_per_eV_per_atom": 0.81, "mean_states_per_eV_per_atom_in_ranges_from_the_fermi_level": {"−1.5 to 0 eV": 0.61, "−0.3 to 0 eV": 0.66, "0 to 0.3 eV": 1.5, "0 to 1.5 eV": 0.9}, "shares_at_the_fermi_level_percent": {"Tb 5d": 76, "Hg 5d": 2, "the rest": 21}, "states_at_the_fermi_level_per_eV_per_atom_of_its_element": {"Tb 5d": 1.24, "Hg 5d": 0.039}}, "structure": {"cell": {"a": 3.707}, "sites": [["Tb", "1a", 0, 0, 0], ["Hg", "1b", 0.5, 0.5, 0.5]], "relaxed_in": "r²SCAN", "starting_structure": "a measured one from the Crystallography Open Database"}, "ground_state": {"method": "r²SCAN", "program": "our DFT code", "energy_above_hull_meV_per_atom": 0, "magnetic_order_without_4f_moments": "none"}, "notes_on_the_results": {"notes": ["Within 1.5 eV of the Fermi level the density of states, per eV and atom and averaged over about 0.1 eV, is highest (1.79) at +0.20 eV. It stays above half of that from +0.03 to +0.33 eV. Within 1.5 eV of the Fermi level it is lowest (0.074) at +0.55 eV."]}, "run_times": {"this_property": ["Our DFT code, r²SCAN single point with density of states (2 atoms, 10×10×10 k-mesh, 18×18×18 k-mesh for the density of states): 4 s on 4 vCPUs (AMD EPYC)."]}}